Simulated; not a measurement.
{"formula": "CdGa4P4S", "space_group": "R3m", "property": "Seebeck coefficient against doping and temperature", "of": {"carriers": "holes"}, "method": {"name": "Boltzmann equation at a constant relaxation time, on r²SCAN's bands with spin–orbit coupling", "program": "The DFT code and BoltzTraP2 26.3.1", "known_error": "In our only tests with gaps over 1 eV in r²SCAN, on three oxides and TiCoSb, whose gaps reach 2.2 eV, it fell short of all 14 measured coefficients, typically by a third. Our checks add no k-points between the lines that a note describes, so a value can occasionally be off by several times what they show, above all where many bands cross near an edge, as in a supercell."}, "notes": ["Each mass is that of one parabolic band with as many holes and the same conductivity or Seebeck coefficient.", "The values without an axis are for grains of all orientations side by side.", "While one sign of carrier conducts, the coefficient depends on how the relaxation time changes with energy, and not on its length. The second set of values has scattering in proportion to the density of states, which in doped crystals missed measurements by more, nearly always falling short, and sometimes had the wrong sign.", "Doping only moves the Fermi level in the static crystal's bands, which is crude at 10²¹ per cm³. Phonon drag and polarons are left out, and whether the crystal can be so doped or so heated isn't calculated.", "The remaining notes are on the crystal's structure and ground state.", "The gap in r²SCAN is typically 20 to 30% too narrow, by our tests."], "caution": "Some of these results are doubtful; see the notes after them.", "structure": {"cell": {"a": 3.885, "c": 48.454}, "sites": [["Cd", "3a", 0, 0, 0], ["Ga", "3a", 0, 0, 0.1969], ["Ga", "3a", 0, 0, 0.4007], ["Ga", "3a", 0, 0, 0.5947], ["Ga", "3a", 0, 0, 0.7988], ["P", "3a", 0, 0, 0.0516], ["P", "3a", 0, 0, 0.2459], ["P", "3a", 0, 0, 0.4497], ["P", "3a", 0, 0, 0.8478], ["S", "3a", 0, 0, 0.6421]], "relaxed_in": "r²SCAN", "starting_structure": "a calculated one, made by putting other elements into a structure from the Materials Project or the Crystallography Open Database and relaxing it with the learned potential PET-OMat"}, "values": {"net_doping_per_cm3": [1e+18, 1e+19, 1e+20, 1e+21], "seebeck_coefficient_microvolt_per_K": {"300 K": [481, 291, 129, 41], "600 K": [588, 391, 204, 81], "900 K": [652, 454, 263, 115]}, "seebeck_coefficient_with_scattering_by_density_of_states_microvolt_per_K": {"300 K": [386, 203, 92, 13], "600 K": [516, 321, 149, 32], "900 K": [579, 382, 195, 55]}, "seebeck_coefficient_by_axis_microvolt_per_K": {"a": {"300 K": [483, 292, 129, 36], "600 K": [582, 384, 196, 73], "900 K": [639, 442, 249, 108]}, "c": {"300 K": [449, 259, 131, 59], "600 K": [683, 490, 325, 111], "900 K": [762, 564, 367, 142]}}, "conductivity_over_relaxation_time_1e18_per_ohm_m_s": {"300 K": [0.042, 0.4, 3.7, 32], "600 K": [0.037, 0.36, 3.5, 32], "900 K": [0.035, 0.34, 3.4, 31]}, "conductivity_over_relaxation_time_by_axis_1e18_per_ohm_m_s": {"a": {"300 K": [0.059, 0.58, 5.3, 37], "600 K": [0.052, 0.51, 4.9, 37], "900 K": [0.047, 0.46, 4.5, 36]}, "c": {"300 K": [0.0062, 0.058, 0.39, 22], "600 K": [0.0065, 0.065, 0.71, 21], "900 K": [0.01, 0.1, 1.1, 21]}}, "undoped_seebeck_coefficient_microvolt_per_K": {"900 K": -471}, "undoped_seebeck_coefficient_with_scattering_by_density_of_states_microvolt_per_K": {"900 K": -152}, "undoped_seebeck_coefficient_by_axis_microvolt_per_K": {"a": {"900 K": -450}, "c": {"900 K": -619}}, "undoped_conductivity_over_relaxation_time_1e18_per_ohm_m_s": {"900 K": 9.9e-05}, "undoped_conductivity_over_relaxation_time_by_axis_1e18_per_ohm_m_s": {"a": {"900 K": 0.00013}, "c": {"900 K": 3.8e-05}}, "undoped_carriers_of_each_sign_per_cm3": {"900 K": 920000000000000.0}, "fermi_level_below_the_valence_band_top_eV": {"300 K": [-0.07, -0.01, 0.08, 0.32], "600 K": [-0.21, -0.09, 0.05, 0.31], "900 K": [-0.38, -0.2, 0.0, 0.29]}, "conductivity_mass_in_electron_masses": {"300 K": [0.68, 0.7, 0.77, 0.88], "600 K": [0.77, 0.77, 0.8, 0.89], "900 K": [0.82, 0.82, 0.83, 0.9]}, "seebeck_mass_in_electron_masses": {"300 K": [0.91, 0.95, 1.1, 1.4], "600 K": [1.0, 1.0, 1.1, 1.4], "900 K": [1.1, 1.1, 1.2, 1.4]}, "highest_power_factor_over_relaxation_time_1e10_W_per_m_K2_s": {"300 K": 6.1, "600 K": 21, "900 K": 42}, "doping_at_that_power_factor_per_cm3": {"300 K": 9e+19, "600 K": 1e+21, "900 K": 1e+21}, "seebeck_coefficient_at_that_power_factor_microvolt_per_K": {"300 K": 134, "600 K": 81, "900 K": 115}, "with_a_coefficient_of_at_least_100_microvolt_per_K": {"highest_power_factor_over_relaxation_time_1e10_W_per_m_K2_s": {"600 K": 19}, "doping_at_that_power_factor_per_cm3": {"600 K": 6e+20}, "seebeck_coefficient_at_that_power_factor_microvolt_per_K": {"600 K": 101}}, "gap_of_these_bands_eV": 1.88}, "ground_state": {"method": "r²SCAN", "program": "dft", "energy_above_hull_meV_per_atom": 21, "magnetic_order": "none"}, "notes_on_the_results": {"notes": ["The bands have a gap of 1.88 eV, against a gap of 1.91 eV without spin–orbit coupling.", "The sums count the calculated bands' states within 1.2 eV of the band edges, with BoltzTraP2's limit on the Fermi function's argument (fd._FD_XMAX) set to 60. For the second set, our script finds the mean squared velocity at each energy in bins of 0.005 meV, on up to eight randomly shifted k-meshes.", "BoltzTraP2 interpolated the bands from 858 k-points that symmetry leaves distinct, and misses further points near the edges by about 1 meV. The crystal's lattice planes lie up to 16.2 Å apart, so each k-point near a band edge was put on a line of 16 across the zone, at right angles to those planes. As a check, the sums were repeated with lines of half as many, and with a Fourier series that is smoother from one line to the next, each time with other random shifts. That changes the given tables of Seebeck coefficients and conductivities by 3% or less, with a coefficient's size taken as at least 86 μV/K and at most 500.", "The undoped values hang on the gap, and the coefficient above all on the assumption that electrons and holes have the same relaxation time. At 900 K they hold only for a perfect crystal, since a real one's defects can outnumber so few carriers. At 300 and 600 K so few carriers cross the gap that they aren't given.", "The highest power factor is sought among the dopings of 10¹⁷ to 10²¹ per cm³ that give the coefficient the carriers' own sign, and leave the Fermi level within 0.5 eV of the gap. At 600 and 900 K it is still rising at one of those limits. At 600 K its coefficient is under 100 μV/K in size, so the carriers' own conduction of heat would leave a poor thermoelectric."]}, "run_times": {"this_property": ["r²SCAN+SOC single point with band energies, 7 runs (10 atoms, 49 k-points): from 13 s (bands at 28 k-points) to 2.8 min (bands at 196 k-points) on 16 vCPUs, summing to 9.3 min.", "BoltzTraP2, band interpolation and Boltzmann transport, 3 runs (10 atoms, 30 bands): from 55 s (446 irreducible k-points) to 73 s (858 irreducible k-points) on 4 vCPUs (AMD EPYC), summing to 3.1 min.", "Together these used 2.7 vCPU-hours."]}}